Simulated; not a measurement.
{"formula": "KTl2LuF6", "space_group": "I4/m", "property": "refractive index and optical absorption", "method": {"name": "r²SCAN by independent particles, moved to HSE06's gap, without excitons, local fields, phonons or spin–orbit coupling", "program": "dft", "known_error": "In our tests on 54 crystals with direct gaps over 1.2 eV, it missed the refractive index measured below the gap by 3% on average, while Abbe numbers were about a quarter too high, and absorption near the edge was often only half the measured."}, "notes": ["If p, d or f levels of Tl form a band edge, spin–orbit coupling mixes them, which can brighten a weak or forbidden transition, though not one that parity forbids, and can shrink the spread between polarisations.", "r²SCAN puts lutetium's filled 4f level too high, so it may form the valence top here or mix into it, where a real crystal's doesn't.", "The onsets share the error of HSE06's gap. In our tests on ten halides of Tl or Pb, HSE06 without spin–orbit coupling missed the measured gap by 0.3 eV on average, either way.", "In our tests on five halides of Tl or Pb, HSE06's gap with the coupling was 0.4 to 1.0 eV narrower than the measured one.", "Coordinates of k are in the reciprocal axes of the conventional cell.", "The remaining notes are on the crystal's structure and ground state.", "Without spin–orbit coupling, the gap in r²SCAN of a halide of Tl or Pb is typically about 10% too narrow.", "With spin–orbit coupling a gap in r²SCAN is usually too narrow, so it needn't be nearer the real one than the gap without."], "caution": "Some of these results are doubtful; see the notes after them.", "structure": {"cell": {"a": 6.369, "c": 9.358}, "sites": [["K", "2a", 0, 0, 0], ["Tl", "4d", 0, 0.5, 0.25], ["Lu", "2b", 0, 0, 0.5], ["F", "4e", 0, 0, 0.2724], ["F", "8h", 0.1993, 0.3529, 0]], "relaxed_in": "r²SCAN", "starting_structure": "a calculated one, made by putting other elements into a structure from the Materials Project or the Crystallography Open Database and relaxing it with the learned potential PET-OMat"}, "values": {"refractive_index_at_long_wavelengths": 1.66, "electronic_permittivity": 2.77, "refractive_index_at_589_nm": 1.69, "birefringence_at_long_wavelengths": 0.004, "birefringence_at_589_nm": 0.002, "abbe_number": 38, "onset_of_direct_absorption_at_1_per_μm_eV": 5.38, "onset_above_band_gap_eV": 0.02, "onset_of_direct_absorption_at_10_per_μm_eV": 6.03, "direct_absorption_at_589_nm_per_μm": 0, "efficiency_of_an_ideal_solar_cell_0.5_μm_thick_by_direct_absorption_percent": 0.0}, "ground_state": {"method": "r²SCAN", "program": "dft", "energy_above_hull_meV_per_atom": 37, "magnetic_order": "none"}, "notes_on_the_results": {"notes": ["Every transition is moved up by 0.87 eV, which makes the least direct gap 5.35 eV, as in HSE06. That is also its band gap.", "The transition across r²SCAN's least direct gap, at the zone-boundary point k = (0.5, 0.5, 0), is weak: its Kane energy 2|p|²/m is 0.97 eV, as a mean over polarisations (1.5 across c and 0.00 along c). The first transition at that point whose mean Kane energy is 1 eV or more lies 0.65 eV higher.", "Some polarisation reaches 1 per μm at 5.36 eV, and at 5.59 eV all of them do, a spread of 0.22 eV. By axis, it is first reached at 5.36 eV across c and 5.59 eV along c.", "Up to 12 eV, the mean ε₂, smoothed by 0.1 eV, has peaks of 3.3 at 8.2 eV, 3.4 at 10.2 eV and 1.9 at 11.8 eV.", "Spin–orbit coupling, which is left out, narrows the least direct gap by 0.20 eV, and may move the onsets by as much."]}, "run_times": {"this_property": ["HSE06 single point with band energies (10 atoms, 3×3×3 k-mesh, bands at 5 k-points): 14 s on 16 vCPUs (AMD EPYC).", "r²SCAN single point with independent-particle optics (10 atoms, 108 k-points, 54-point k-mesh for the optics, 94 bands, k·p interpolation between the k-points): 21 s on 4 vCPUs (AMD EPYC).", "r²SCAN single point with independent-particle optics (10 atoms, 108 k-points, 1 k-point for the optics, 26 empty bands): 9 s on 4 vCPUs (AMD EPYC).", "Together these used 5.7 vCPU-minutes."]}}